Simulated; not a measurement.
{"formula": "Ba2RhZn3Sn4", "space_group": "P-4m2", "property": "Mössbauer parameters", "of": {"nucleus": "119Sn"}, "method": {"name": "r²SCAN", "program": "dft", "known_error": "In our tests its isomer shifts missed 27 measured ones by 0.12 mm/s on average, and its splittings were typically a quarter off, and too large for tin(II)."}, "notes": ["The parameters are for atoms at rest. Velocities are for the γ ray of 23.87 keV. The splitting has the sign of eQVzz, for the excited level's tabulated quadrupole moment Q of −132 mb (Stone, IAEA, INDC(NDS)-0833, 2021). A site's number counts its element's sites in the structure's order.", "The isomer shift is against CaSnO₃ or SnO₂, from the density at the nucleus by a straight line that is fitted to the measured shifts of 27 sites. How well it ranks similar crystals hasn't been tested.", "Spin–orbit coupling is left out, which can move the gradients at and beside Sn. In our tests it moved some heavy elements' by next to nothing, and Bi's in Bi₂Se₃ by over half."], "structure": {"cell": {"a": 4.771, "c": 11.035}, "sites": [["Ba", "2g", 0, 0.5, 0.2397], ["Rh", "1a", 0, 0, 0], ["Zn", "1b", 0.5, 0.5, 0], ["Zn", "2g", 0, 0.5, 0.6376], ["Sn", "1c", 0.5, 0.5, 0.5], ["Sn", "1d", 0, 0, 0.5], ["Sn", "2g", 0, 0.5, 0.8859]], "relaxed_in": "r²SCAN", "starting_structure": "a calculated one from the Alexandria database"}, "values": {"sites": {"Sn1": {"isomer_shift_mm_per_s": 2.29, "quadrupole_splitting_mm_per_s": 1.7, "Vzz_1e21_V_per_m2": -20.5, "asymmetry": 0, "Vzz_axis": "along c"}, "Sn2": {"isomer_shift_mm_per_s": 2.31, "quadrupole_splitting_mm_per_s": 1.42, "Vzz_1e21_V_per_m2": -17.2, "asymmetry": 0, "Vzz_axis": "along c"}, "Sn3": {"isomer_shift_mm_per_s": 1.8, "quadrupole_splitting_mm_per_s": 0.46, "Vzz_1e21_V_per_m2": -5.28, "asymmetry": 0.51, "Vzz_axis": "at right angles to c"}}, "mean_isomer_shift_mm_per_s": 2.05}, "ground_state": {"method": "r²SCAN", "program": "dft", "energy_above_hull_meV_per_atom": 109, "magnetic_order": "none"}, "notes_on_the_results": {"notes": ["By Löwdin's projections, Sn1's valence shell holds 1.61 s and 3.07 p electrons, of which the p orbital along the axis of Vzz holds 1.22 electrons, and the two across it 0.93 each on average; Sn2's valence shell holds 1.61 s and 3.06 p electrons, of which the p orbital along the axis of Vzz holds 1.18 electrons, and the two across it 0.94 each on average; Sn3's valence shell holds 1.46 s and 3.19 p electrons, of which the p orbital along the axis of Vzz holds 0.98 electrons, and the two across it 1.11 each on average. These counts move charge from anions to cations, so they compare only between sites with like neighbours, and to about 0.03 electron. In our tests such counts followed large changes of a gradient, but not always those of about 10%. In a few test crystals an s electron was worth about +3.6 mm/s of shift, and a p electron −0.4."]}, "run_times": {"this_property": ["r²SCAN single point with electric field gradients (10 atoms, 1,568 k-points): 66 s on 16 vCPUs (Intel Xeon).", "r²SCAN single point with electric field gradients (10 atoms, 726 k-points): 50 s on 4 vCPUs (AMD EPYC).", "r²SCAN single point (10 atoms, 384 k-points): 41 s on 4 vCPUs (AMD EPYC).", "Together these used 24 vCPU-minutes."]}}